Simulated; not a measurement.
{"formula": "CrSbS4", "space_group": "C2/m", "property": "dielectric response", "method": {"name": "r²SCAN+rVV10 finite displacements for the vibrations and the Born charges, by forces and Berry phases, and PBEsol+U (U = 2.8 eV on Cr) perturbation theory for the electronic permittivity, at 0 K, in its magnetic order", "program": "dft", "known_error": "In our tests on magnetic insulators, nearly all with a U, PBEsol's electronic permittivity on its own structures was typically 17% above the measured one (17 crystals, whose mean errors ran from 5 to 40%), and in CrN, where it stood in as it does here, both permittivities were about 35% above those of one measured film, but no tested crystal was made of layers or chains."}, "notes": ["The indices and the reflectance, at normal incidence, hold well below the gap and above the vibrations, and the polarisability is by Clausius and Mossotti's relation. A single permittivity is a mean over directions, and the single index and the reflectance follow from the mean electronic permittivity. The principal indices are listed lowest first, and the birefringence is their spread.", "Tensors have x along a and y in the plane of a and b, and a Born tensor is that of the atom at its site's listed position, with a row for each direction of the field. An element's sites are numbered in the structure's order.", "The listed frequencies are harmonic, at Γ and transverse, with each degenerate set given once. Stability away from Γ wasn't calculated.", "The values leave out spin–orbit coupling.", "The remaining notes are on the crystal's structure and ground state.", "Without a U, the gap in r²SCAN+rVV10 of a compound with moments on an open d shell can be several times too narrow.", "r²SCAN+rVV10 can choose the wrong magnetic order, or give one to a crystal that really has none."], "caution": "Some of these results are doubtful; see the notes after them.", "values": {"static_permittivity": 14.4, "electronic_permittivity": 9.67, "ionic_permittivity": 4.77, "refractive_index": 3.11, "principal_refractive_indices": [2.554, 3.348, 3.358], "birefringence": 0.803, "reflectance_below_the_gap": 0.264, "electronic_polarisability_Å3_per_formula_unit": 22.4, "static_permittivity_tensor": [[7.3, 0, -2.07], [0, 20.4, 0], [-2.07, 0, 15.6]], "electronic_permittivity_tensor": [[6.79, 0, -1.09], [0, 11.2, 0], [-1.09, 0, 11.0]], "born_charges_e": [{"site": "Cr", "mean": 1.71, "tensor": [[0.57, 0, -0.26], [0, 2.85, 0], [-0.17, 0, 1.72]]}, {"site": "Sb", "mean": 4.23, "tensor": [[1.79, 0, -0.83], [0, 5.75, 0], [-1.1, 0, 5.15]]}, {"site": "S1", "mean": -1.63, "tensor": [[-0.56, 0, 0.33], [0, -2.28, 0], [0.19, 0, -2.05]]}, {"site": "S2", "mean": -1.34, "tensor": [[-0.62, 0, 0.22], [0, -2.02, 0], [0.45, 0, -1.39]]}], "infrared_active_frequencies_cm-1": [117, 123, 192, 240, 280, 290, 315, 339, 377], "permittivity_that_each_adds": [1.4, 0.05, 0.99, 0.92, 0.74, 0.41, 0.15, 0.05, 0.05], "other_optical_frequencies_cm-1": [232, 240, 247, 287, 292, 327], "highest_polar_longitudinal_frequency_cm-1": 381}, "structure": {"cell": {"a": 11.88, "b": 3.547, "c": 6.092, "beta": 99.84}, "sites": [["Cr", "2a", 0, 0, 0], ["Sb", "2d", 0, 0.5, 0.5], ["S", "4i", 0.1228, 0, 0.3585], ["S", "4i", 0.3854, 0, 0.1198]], "relaxed_in": "r²SCAN+rVV10", "starting_structure": "a calculated one from the Alexandria database"}, "ground_state": {"method": "r²SCAN+rVV10", "program": "dft", "energy_above_hull_meV_per_atom": 19, "magnetic_order": "antiferromagnetic"}, "notes_on_the_results": {"notes": ["Perturbation theory here doesn't take r²SCAN with spin, so the electronic permittivity is PBEsol+U's, on the same structure. HSE06 gave no electronic permittivity. The response to a field didn't converge with the k-points of our usual mesh, and no finer one was run. So PBEsol stood in for HSE06, with a U of 2.8 eV on Cr. In our tests PBEsol+U's value was 8 to 34% above HSE06's in seven magnets, and 81% in one with a narrow gap, so it doesn't compare well with another crystal's in HSE06.", "Light that passes straight through the layers has indices of 3.348 and 3.352, which differ by 0.005.", "For a field straight across the layers the static permittivity is 6.85. Of the 4.77 that the ions add to the mean permittivity, 1.40 comes from the vibration at 117 cm⁻¹ (kinetic energy 45% Sb, 31% S and 25% Cr), 0.99 from that at 192 cm⁻¹ (49% S, 40% Sb and 11% Cr) and 0.92 from that at 240 cm⁻¹ (83% S and 15% Sb). The polar vibrations' mean frequency, weighted by what each adds and taken over inverse squares, is 170 cm⁻¹.", "The lowest optical vibration's kinetic energy is 45% Sb, 31% S and 25% Cr, and the highest one's 53% S, 34% Cr and 13% Sb.", "With so narrow a gap the electronic permittivity can be far off.", "Whether it has a gap depends on its magnetic state, since it is a metal in at least one other that was tried.", "The structure's symmetry forbids piezoelectricity.", "For comparison, the crystal was relaxed again and calculated wholly in PBEsol, with a U of 2.8 eV on Cr, without dispersion forces. Its volume there is 0.9% larger. Its gap on the k-mesh is then 0.37 eV. That gives a mean electronic permittivity of 9.47 and a static one of 14.0, with the lowest vibration at 112 cm⁻¹. That relaxation, and any run in PBEsol with phonons or Berry phases, count in this record's times, but not in its values.", "A separate calculation in HSE06, on the structure that is given, and free to go on to a finer k-mesh, gave a mean electronic permittivity of 7.64."]}, "run_times": {"this_property": ["r²SCAN+rVV10 finite-difference Γ-point phonons with their ground state (12 atoms, 96 k-points, spin-polarised): 86 s on 16 vCPUs (AMD EPYC).", "r²SCAN+rVV10 single point with Berry-phase polarisation, 13 runs (12 atoms, 363 k-points, spin-polarised): 13 s to 2.3 min each on 16 vCPUs, summing to 9.2 min.", "HSE06 single point (12 atoms, 36 k-points, spin-polarised): 27 s on 16 vCPUs (Intel Xeon).", "HSE06 DFPT permittivity and Born charges with their ground state (12 atoms, 36 k-points, spin-polarised): 15 min on 32 vCPUs (AMD EPYC).", "PBEsol+U single point, 18 runs (12 atoms, spin-polarised): from 6 s (24 k-points, light settings) to 14 s (48 k-points) on 4 vCPUs, summing to 2.7 min.", "PBEsol+U single point, 2 runs (12 atoms, 192 k-points, spin-polarised): 7 to 12 s each on 16 vCPUs (AMD EPYC).", "PBEsol+U search for the lowest filling of the orbitals, 3 runs (12 atoms, 15 k-points, spin-polarised, light settings): 4 to 5 s each on 4 vCPUs, summing to 14 s.", "PBEsol+U single point with band energies, 4 runs (12 atoms, spin-polarised): from 8 s (192 k-points, bands at 21 k-points) to 21 s (180 k-points, bands at 169 k-points) on 16 vCPUs (AMD EPYC), summing to 60 s.", "PBEsol+U DFPT permittivity and Born charges with their ground state (12 atoms, 192 k-points, further k-points of its own for the field's response, spin-polarised): 61 s on 16 vCPUs (AMD EPYC).", "PBEsol+U relaxation, 2 runs (12 atoms, spin-polarised): 12 s (180 k-points, 2 steps) and 16 s (80 k-points, 8 steps) on 16 vCPUs (AMD EPYC).", "PBEsol+U DFPT Γ-point phonons, permittivity and Born charges with their ground state (12 atoms, 180 k-points, further k-points of its own for the field's response, spin-polarised): 2.0 min on 16 vCPUs (AMD EPYC).", "Together these used 12 vCPU-hours."]}}